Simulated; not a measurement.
{"formula": "Ca2Pd4CuAs3", "space_group": "P-4m2", "property": "Bader charges", "method": {"name": "r²SCAN, with Bader's analysis of the density", "program": "our DFT code", "known_error": "In our tests on over 100 crystals, our DFT code's and VASP's mean charges of an element differed by 0.01 e in the median, and by about 0.3 e at most, in perchlorates, where our DFT code's match a calculation with all the electrons."}, "notes": ["Sites are numbered by element in the order of the structure's list, and are given only where an element's atoms differ by 0.05 e or more.", "A Bader charge is not an oxidation state: in a salt it's usually smaller, and in an alloy it also counts how the atoms share the space.", "Our own script averages the atoms' charges, and gives any maximum of the density on a bond between two like atoms of a non-metal or metalloid to those atoms.", "Electrons between the atoms, as in an electride, count as an atom's unless the density has a maximum there."], "structure": {"cell": {"a": 4.266, "c": 10.145}, "sites": [["Ca", "2g", 0, 0.5, 0.2531], ["Pd", "1a", 0, 0, 0], ["Pd", "1b", 0.5, 0.5, 0], ["Pd", "2g", 0, 0.5, 0.6259], ["Cu", "1c", 0.5, 0.5, 0.5], ["As", "1d", 0, 0, 0.5], ["As", "2g", 0, 0.5, 0.8637]], "relaxed_in": "r²SCAN", "starting_structure": "a calculated one from the Alexandria database"}, "values": {"mean_charges_e": {"Ca": 1.46, "Pd": -0.46, "Cu": 0.08, "As": -0.38}, "charges_of_unlike_sites_e": {"Pd1": -0.31, "Pd2": -0.31, "Pd3": -0.61}, "mean_basin_volumes_Å3": {"Ca": 13.9, "Pd": 20.1, "Cu": 14.6, "As": 20.6}}, "ground_state": {"method": "r²SCAN", "program": "our DFT code", "energy_above_hull_meV_per_atom": 58, "magnetic_order": "none"}, "run_times": {"this_property": ["Our DFT code, r²SCAN single point with Bader charges (10 atoms, 486 k-points): 42 s on 4 vCPUs (AMD EPYC)."]}}